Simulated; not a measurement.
{"formula": "RbInSb", "space_group": "C2/m", "property": "refractive index and optical absorption", "method": {"name": "r²SCAN+rVV10 by independent particles, moved to HSE06's gap, without excitons, local fields, phonons or spin–orbit coupling", "program": "dft", "known_error": "In our tests on 54 crystals with direct gaps over 1.2 eV, it missed the refractive index measured below the gap by 3% on average, while Abbe numbers were about a quarter too high, and absorption near the edge was often only half the measured."}, "notes": ["If p, d or f levels of Sb form a band edge, spin–orbit coupling mixes them, which can shrink the spread between polarisations.", "Coordinates of k are in the reciprocal axes of the conventional cell."], "caution": "Some of these results are doubtful; see the notes after them.", "values": {"refractive_index_at_long_wavelengths": 3.4, "electronic_permittivity": 11.6, "refractive_index_at_589_nm": 3.72, "refractive_index_at_589_nm_by_polarisation": {"at 45° from a": 3.1, "at 13° from c": 4.02, "along b": 4.12}, "birefringence_at_long_wavelengths": 0.649, "birefringence_at_589_nm": 1.015, "abbe_number": null, "onset_of_direct_absorption_at_1_per_μm_eV": 0.73, "onset_above_band_gap_eV": 0.28, "onset_of_direct_absorption_at_10_per_μm_eV": 1.65, "direct_absorption_at_589_nm_per_μm": 26, "efficiency_of_an_ideal_solar_cell_0.5_μm_thick_by_direct_absorption_percent": 10.6}, "structure": {"cell": {"a": 12.128, "b": 4.599, "c": 8.803, "beta": 121.42}, "sites": [["Rb", "4i", 0.0616, 0, 0.3499], ["In", "4i", 0.3625, 0, 0.9554], ["Sb", "4i", 0.2976, 0, 0.2369]], "relaxed_in": "r²SCAN+rVV10", "starting_structure": "a calculated one from the Open Quantum Materials Database"}, "ground_state": {"method": "r²SCAN+rVV10", "program": "dft", "energy_above_hull_meV_per_atom": 0, "magnetic_order": "none"}, "notes_on_the_results": {"notes": ["Every transition is moved up by 0.18 eV, which makes the least direct gap 0.70 eV, as in HSE06. The band gap in HSE06 is 0.46 eV, and without phonons nothing is absorbed between the two.", "The transition across r²SCAN+rVV10's least direct gap, at a point near k = (0.75, 0, −0.22), is allowed: its Kane energy 2|p|²/m is 2.15 eV, as a mean over polarisations.", "Some polarisation reaches 1 per μm at 0.70 eV, and at 1.23 eV all of them do, a spread of 0.53 eV. The first polarisation lies perpendicular to the bc plane and the last along c, 88° apart.", "Up to 8 eV, the mean ε₂, smoothed by 0.1 eV, has a peak of 16 at 3.3 eV.", "Light of 589 nm lies above the direct gap, so the index there is the real part of a complex one, which we haven't tested and which can change fast with the wavelength. The mean index doesn't rise from 656 nm to 486, where it is 3.96 and 3.80, so it has no Abbe number.", "Sunlight (AM1.5G) offers 66.8 mA/cm² above the band gap of 0.46 eV, of which a film 500 nm thick on a mirror, with no reflection at its front, absorbs 57.3 by direct transitions. With only the radiative loss of a perfect absorber with that gap, a film's efficiency would be 10.6%.", "Spin–orbit coupling, which is left out, narrows the least direct gap by 0.07 eV, and may move the onsets by as much.", "The onsets share the error of HSE06's gap. In our tests on 27 semiconductors to which it gave under 1 eV, HSE06 missed the measured gap by 0.2 eV on average.", "The remaining notes are on the crystal's structure and ground state.", "In r²SCAN+rVV10, a gap as narrow as this crystal's is often half the real one, or less."]}, "run_times": {"this_property": ["HSE06 single point with band energies (6 atoms, 81 k-points, bands at 9 k-points): 27 s on 16 vCPUs (Intel Xeon).", "r²SCAN+rVV10 single point with independent-particle optics (6 atoms, 180 k-points, 90-point k-mesh for the optics, 74 bands, k·p interpolation between the k-points): 34 s on 4 vCPUs (AMD EPYC).", "r²SCAN+rVV10 single point with independent-particle optics (6 atoms, 180 k-points, 1 k-point for the optics, 11 empty bands): 24 s on 4 vCPUs (AMD EPYC).", "Together these used 11 vCPU-minutes."]}}